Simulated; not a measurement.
{"series": "Competing phases: rutile TiO₂ with 2 Ga for Ti and 1 M for Ti in 16 formula units, in the lowest arrangement found, stress-free", "what_changes": "M", "about": "These values are gathered from the members' own records, and the series may have further members that aren't given here. A pair of members is compared in the methods that have both. The methods disagree on it if two put it in opposite orders, each by more than any stated margin, and it's otherwise too close to tell if one is within that margin. Signs are counted likewise. A percentage is null where the mean size is within the margin. Agreement between methods doesn't show that they're right.", "quantities": [{"quantity": "the anatase phase's energy over the rutile one's, in meV per formula unit", "methods_and_checks": ["DFT in VASP at 0 K, in small ordered cells, from structures that the learned potential PET-MAD proposed. Each functional has its own relaxations, but for HSE06, which is on the r²SCAN+rVV10 structures. Of the checks against measurements that bear on such cells, r²SCAN+rVV10 passed none and missed 1, as the members' records say. A doped cell is one arrangement in one shape of cell, either of which can decide the sign of a change. Every method here puts undoped anatase, brookite and α-PbO₂-type TiO₂ below rutile, though all three are measured to lie above it."], "members": [{"member": "Mo", "r²SCAN+rVV10": 34.0, "PBEsol": -24.3, "LDA": 6.9, "HSE06": -57.0}, {"member": "W", "r²SCAN+rVV10": 37.9, "PBEsol": -21.3, "LDA": 9.9, "HSE06": -52.8}], "agreement": {"margin": 1.5, "all methods": {"on_each_member's_sign": {"agree": 0, "disagree": 2}, "on_each_pair's_order": {"agree": 1, "disagree": 0}}, "PBEsol against r²SCAN+rVV10": {"on_each_member's_sign": {"agree": 0, "disagree": 2}, "on_each_pair's_order": {"agree": 1, "disagree": 0}, "mean_difference": -58.8, "mean_absolute_difference_as_percent_of_the_mean_size": 163.4, "mean_absolute_difference_in_changes_between_members_as_percent_of_their_mean_size": 23.1}, "LDA against r²SCAN+rVV10": {"on_each_member's_sign": {"agree": 2, "disagree": 0}, "on_each_pair's_order": {"agree": 1, "disagree": 0}, "mean_difference": -27.6, "mean_absolute_difference_as_percent_of_the_mean_size": 76.6, "mean_absolute_difference_in_changes_between_members_as_percent_of_their_mean_size": 23.1}, "HSE06 against r²SCAN+rVV10": {"on_each_member's_sign": {"agree": 0, "disagree": 2}, "on_each_pair's_order": {"agree": 1, "disagree": 0}, "mean_difference": -90.8, "mean_absolute_difference_as_percent_of_the_mean_size": 252.7, "mean_absolute_difference_in_changes_between_members_as_percent_of_their_mean_size": 7.7}}}, {"quantity": "the α-PbO₂-type phase's energy over the rutile one's, in meV per formula unit", "methods_and_checks": ["DFT in VASP at 0 K, in small ordered cells, from structures that the learned potential PET-MAD proposed. Each functional has its own relaxations, but for HSE06, which is on the r²SCAN+rVV10 structures. Of the checks against measurements that bear on such cells, r²SCAN+rVV10 passed none and missed 1, as the members' records say. A doped cell is one arrangement in one shape of cell, either of which can decide the sign of a change. Every method here puts undoped anatase, brookite and α-PbO₂-type TiO₂ below rutile, though all three are measured to lie above it."], "members": [{"member": "Mo", "r²SCAN+rVV10": -21.4, "PBEsol": -16.8, "LDA": -22.7, "HSE06": -4.4}, {"member": "W", "r²SCAN+rVV10": -15.4, "PBEsol": -11.9, "LDA": -17.9, "HSE06": 2.0}], "agreement": {"margin": 1.5, "all methods": {"on_each_member's_sign": {"agree": 1, "disagree": 1}, "on_each_pair's_order": {"agree": 1, "disagree": 0}}, "PBEsol against r²SCAN+rVV10": {"on_each_member's_sign": {"agree": 2, "disagree": 0}, "on_each_pair's_order": {"agree": 1, "disagree": 0}, "mean_difference": 4.05, "mean_absolute_difference_as_percent_of_the_mean_size": 22.0, "mean_absolute_difference_in_changes_between_members_as_percent_of_their_mean_size": 18.3}, "LDA against r²SCAN+rVV10": {"on_each_member's_sign": {"agree": 2, "disagree": 0}, "on_each_pair's_order": {"agree": 1, "disagree": 0}, "mean_difference": -1.9, "mean_absolute_difference_as_percent_of_the_mean_size": 10.3, "mean_absolute_difference_in_changes_between_members_as_percent_of_their_mean_size": 20.0}, "HSE06 against r²SCAN+rVV10": {"on_each_member's_sign": {"agree": 1, "disagree": 1}, "on_each_pair's_order": {"agree": 1, "disagree": 0}, "mean_difference": 17.2, "mean_absolute_difference_as_percent_of_the_mean_size": 93.5, "mean_absolute_difference_in_changes_between_members_as_percent_of_their_mean_size": 6.7}}}]}